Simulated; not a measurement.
{"formula": "Zn4InGaO7", "space_group": "P6_3/mmc", "property": "surface energy and band edges", "of": {"face": "(1 0 -1 0)", "termination": "Zn2GaO4, with Zn4In2O6 at 0.95 Å beneath it as cut"}, "method": {"name": "r²SCAN on a slab, with HSE06 for the band edges that are marked so", "program": "dft", "known_error": "In our tests on ten faces, ionisation energies were on average 0.4 eV off in HSE06 and 0.8 in r²SCAN, and up to 1.1 and 1.7 too low (MgO), and seven faces' affinities 0.3 and 0.4 eV off on average, and up to 0.9 and 1.2; the surface energy is untested."}, "notes": ["The band edges are the crystal's own, and leave out the face's states in the gap.", "The cut breaks 7.4 Zn–O (1.99 Å), 3.7 In–O (2.18 Å) and 1.9 Ga–O (1.89 Å) bonds per nm², for the two new faces together.", "The slab is bare and stoichiometric. A learned potential (PET-OMat) chose its cut and starting positions, from which r²SCAN relaxed it, with its middle held. A reconstruction may have been missed.", "The remaining notes are on the crystal's structure and ground state.", "The gap of an oxide of Zn, Cd, In or tetravalent Sn in r²SCAN is often half the real one."], "structure": {"cell": {"a": 3.279, "c": 32.833}, "sites": [["Zn", "4e", 0, 0, 0.1713], ["Zn", "4f", "1/3", "2/3", 0.0928], ["In", "2a", 0, 0, 0], ["Ga", "2c", "1/3", "2/3", 0.25], ["O", "2b", 0, 0, 0.25], ["O", "4e", 0, 0, 0.1114], ["O", "4f", "1/3", "2/3", 0.0331], ["O", "4f", "1/3", "2/3", 0.19]], "relaxed_in": "r²SCAN", "starting_structure": "a calculated one from the Materials Project", "slab": {"atoms": 156, "thickness_A": 17.0, "surface_cell": {"a": 3.28, "b": 32.83, "gamma": 90.0}}}, "values": {"surface_energy_J_per_m2": 1.11, "ionisation_energy_eV": 6.12, "electron_affinity_eV": 4.58, "ionisation_energy_hse06_eV": 6.92, "electron_affinity_hse06_eV": 4.13, "gap_at_face_eV": 0.92, "filled_surface_states_above_valence_top_eV": 0.62, "tensile_surface_stress_averaged_over_directions_N_per_m": 0.2, "outer_atoms_move_out_from_slab_middle_A": {"Zn": -0.41, "Ga": -0.08, "O": {"least": -0.02, "greatest": 0.16}}}, "ground_state": {"method": "r²SCAN", "program": "dft", "energy_above_hull_meV_per_atom": 13, "magnetic_order": "none"}, "run_times": {"this_property": ["The learned potential PET-OMat, first guess at the structure, which DFT may not use (26 atoms): 7 s on 4 vCPUs (Intel Xeon).", "The learned potential PET-OMat, screening and relaxations of candidate slabs, 6 runs: from 10 s (at most 128 atoms) to 9.6 min (at most 200 atoms, 7 faces) on 16 vCPUs (AMD EPYC), summing to 19 min.", "r²SCAN relaxation in a fixed cell, 6 runs (cell with vacuum): from 28 s (52 atoms, 15 k-points, 5 steps) to 3.3 min (286 atoms, 3 k-points, 5 steps) on 16 vCPUs (AMD EPYC), summing to 9.2 min.", "r²SCAN single point, 17 runs: from 13 s (26 atoms, 578 k-points) to 13 min (156 atoms, 34 k-points, cell with vacuum) on 16 vCPUs (AMD EPYC), summing to 45 min.", "r²SCAN single point, 5 runs: from 10 s (26 atoms, 49 k-points) to 45 s (26 atoms, 108 k-points) on 4 vCPUs (AMD EPYC), summing to 2.4 min.", "r²SCAN single point with band energies, 3 runs (cell with vacuum): from 2.5 min (156 atoms, 9 k-points, bands at 16 k-points) to 6.5 min (286 atoms, 4 k-points, bands at 13 k-points) on 16 vCPUs (AMD EPYC), summing to 14 min.", "r²SCAN single point with band energies (26 atoms, 49 k-points, bands at 1 k-point): 11 s on 4 vCPUs (AMD EPYC).", "HSE06 single point (26 atoms, 49 k-points): 24 s on 16 vCPUs (AMD EPYC).", "HSE06 single point, 2 runs (cell with vacuum): 29 min (104 atoms, 5 k-points) and 5.8 h (182 atoms, 3 k-points) on 32 vCPUs.", "HSE06 single point (52 atoms, 12 k-points, cell with vacuum): 8.2 min on 16 vCPUs (AMD EPYC).", "Together these used 228 vCPU-hours.", "These runs were for 6 cuts of its faces together."]}}